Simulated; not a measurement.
{"reaction": "Mo(NEtMe)4 → Mo(NHMe)(NEtMe)3 + C2H4", "what": "Loss of an alkene from NEtMe in tetrakis(ethylmethylamido)molybdenum, in the gas", "ligands": {"NEtMe": "ethylmethylamido", "NHMe": "methylamido"}, "about": "Each species is calculated as one uncharged molecule in vacuum, in its lowest form found, whatever its form in a real solid, liquid or vapour. Molecules are chosen to fill series, and some have never been made.", "series": ["Loss of an alkene from NEtMe in M(NEtMe)4, in the gas", "Loss of an alkene from X in MoX4, in the gas"], "method": {"program": "The DFT code, in Gaussian basis sets, with all electrons and scalar relativity (X2C).", "structures": "Shapes, conformers and spins were searched with the learned potential OrbMol-v2. The lowest few of each spin were then relaxed in PBE0-D3(BJ), which also gave the harmonic vibrations. That used x2c-TZVPPall on C and H, and the energies' basis on other atoms.", "energies": "Single points on those structures, each with a search for lower electronic states, in x2c-TZVPPall (quadruple zeta from K on) with added diffuse functions, and with no counterpoise correction. Open shells are unrestricted, and so is a singlet where that lowers it. Each species has the spin that is lowest in ωB97M-V, which is the main method. ωB97M(2) is a double hybrid. Its second-order term can fail badly for a partly filled d shell, above all in the first row.", "thermal_terms": "An ideal gas at 1 bar, of rigid rotors with PBE0-D3(BJ)'s unscaled harmonic vibrations. The entropy of modes under about 100 cm⁻¹ is damped by Grimme's formula. Only one conformer counts, so entropies and free energies of floppy molecules are rough. All the methods share these terms, and the spin–orbit shift.", "charges_and_bond_orders": "Intrinsic charges and spin populations come from the DFT code's own form of intrinsic atomic orbitals, and bond orders are Wiberg–Mayer indices in similar orbitals.", "spin_orbit_coupling": "Its shift is that of self-consistent two-component PBE0, in a triple-zeta basis with spin–orbit core potentials on heavy atoms. A light degenerate radical has its first-order lowering instead, and a free F, Cl or Br atom has its hydride's shift plus that lowering (an atom's from the DFT code's built-in PBE atom)."}, "check_against_measurements": "This kind of step is unchecked, as the check had no such case. On 16 measured enthalpies of reductive elimination (of H2, CH4, SiH4 or a halogen, mostly from groups 13 and 14), ωB97M-V is off by a mean of 11 kJ/mol (3.7%), and passes the marks that were set beforehand.", "check_of_the_search": "Of 139 random reactions that were searched again, with 2.5 times the effort and other random starts, 0 of 263 species and 2 of 32 saddles came out over 4 kJ/mol lower. The largest fall in a barrier was 41 kJ/mol (13%). The reaction enthalpies moved by a mean of 0.1 kJ/mol (0.04%). That leaves out 1 whose repeat hadn't ended.", "products_less_reactants": {"enthalpy_at_298_K_kJ_per_mol": {"ωB97M-V": 88.4, "PBE0-D3(BJ)": 102.2, "r²SCAN-D4": 93.2, "ωB97M(2)": 92.2}, "agreement": "The 4 values agree on its sign. They span 14 kJ/mol, or 16% of ωB97M-V's.", "its_parts_kJ_per_mol": {"ωB97M-V electronic energy": 98.5, "spin–orbit shift": 0.0, "PBE0-D3(BJ) zero-point energy": -13.3, "heating to 298 K": 3.2}, "PBE0-D3(BJ)_entropy_at_298_K_J_per_mol_K": 182, "ωB97M-V_Gibbs_energy_at_1_bar_kJ_per_mol": {"298 K": 34, "500 K": -3, "700 K": -41}, "D3(BJ)_dispersion's_part_of_PBE0's_value_kJ_per_mol": 18.5}, "barrier": {"path": "One step, in the reactant's spin, in which a hydrogen moves from the alkyl group's second carbon to the ligand's donor atom, whose bond to that group breaks. No other mechanism was searched, and one may be faster.", "search": "It's the lowest found in 48 tries with the learned potential OrbMol-v2, refined in PBE0-D3(BJ). Only the potential's own saddle, which lies close by, was followed downhill to both sides.", "check_against_measurements": "This kind of step is unchecked, as the check had no such case. A check on 9 measured activation energies (of β-hydride elimination from alkyls of B, Al and Ga, and of the decay of SiH4, Si2H6 and GeH4) missed its marks, as only 5 gave a saddle in PBE0. With ωB97M-V added for such saddles, 9 of the same cases give one, and ωB97M-V is off by a mean of 10 kJ/mol (6.3%), and most on Si2H6, whose saddle lies under its products. Its changes between like molecules are 83% off, and too few are clear for a verdict.", "from_the_separate_reactants_to_the_saddle_without_tunnelling": {"enthalpy_at_298_K_kJ_per_mol": {"ωB97M-V": 279.2, "PBE0-D3(BJ)": 272.2, "r²SCAN-D4": 264.8, "ωB97M(2)": 279.8}, "agreement": "The 4 values agree on its sign. They span 15 kJ/mol, or 5% of ωB97M-V's.", "its_parts_kJ_per_mol": {"ωB97M-V electronic energy": 292.9, "spin–orbit shift": 0.0, "PBE0-D3(BJ) zero-point energy": -13.1, "heating to 298 K": -0.5}, "PBE0-D3(BJ)_entropy_at_298_K_J_per_mol_K": 8, "ωB97M-V_Gibbs_energy_at_1_bar_kJ_per_mol": {"298 K": 277, "500 K": 275, "700 K": 273}, "D3(BJ)_dispersion's_part_of_PBE0's_value_kJ_per_mol": -3.4}, "saddle_in_PBE0-D3(BJ)": {"imaginary_wavenumber_cm⁻¹": 444, "breaking": [{"bond": "C–H", "length_Å": 1.816, "order": 0.23}, {"bond": "N–C", "length_Å": 1.541, "order": 0.87}], "forming": [{"bond": "N–H", "length_Å": 1.109, "order": 0.63}], "moving_hydrogen's_intrinsic_charge_e": 0.27, "centre's_intrinsic_charge_e": 1.1, "atoms_Å": "Mo 0.000 0.000 0.000; C 2.877 -0.580 2.709; C 2.014 -1.466 1.876; N 1.861 -0.656 0.574; C 2.783 -1.116 -0.470; H 2.385 0.153 1.122; H 3.883 -0.957 2.888; H 2.421 -0.240 3.637; H 1.004 -1.627 2.266; H 2.426 -2.442 1.601; H 2.504 -2.114 -0.809; H 2.760 -0.434 -1.321; H 3.799 -1.145 -0.064; C -0.483 0.805 3.935; C -0.305 1.403 2.550; N -0.985 0.656 1.507; C -2.423 0.796 1.518; H 0.081 1.382 4.670; H -0.110 -0.221 3.956; H -1.530 0.801 4.244; H -0.651 2.448 2.549; H 0.770 1.414 2.327; H -2.855 0.295 0.649; H -2.868 0.344 2.411; H -2.728 1.851 1.492; C -2.015 -1.918 -2.929; C -0.709 -1.915 -2.151; N -0.855 -1.523 -0.760; C -1.542 -2.503 0.058; H -2.485 -0.934 -2.896; H -1.834 -2.174 -3.975; H -2.722 -2.645 -2.529; H -0.009 -1.220 -2.623; H -0.250 -2.913 -2.205; H -1.067 -3.490 -0.020; H -1.518 -2.196 1.104; H -2.593 -2.614 -0.233; C -0.249 1.867 -3.647; C -0.800 1.835 -2.230; N 0.185 1.460 -1.236; C 1.151 2.501 -0.953; H 0.156 0.891 -3.923; H -1.034 2.127 -4.359; H 0.549 2.605 -3.750; H -1.622 1.115 -2.182; H -1.227 2.819 -1.983; H 1.851 2.651 -1.782; H 1.753 2.236 -0.078; H 0.663 3.463 -0.745"}}, "rates": {"method": "Transition-state theory for this one path, with no tunnelling or recrossing. It's capped where the step or its reverse would outrun the collisions of hard spheres 5 Å across. It's the forward rate alone, in the high-pressure limit, so a small molecule at a reactor's pressure can be far slower, and a surface far faster. The rates aren't checked against measurements, and an error of 10 kJ/mol changes one 8-fold at 300 °C. The methods share their entropies, whose error can be tenfold too, and isn't in the spread.", "200 °C": {"log10_of_the_rate_per_s": {"ωB97M-V": -17.4, "PBE0-D3(BJ)": -16.6, "r²SCAN-D4": -15.8, "ωB97M(2)": -17.5}, "spread_across_methods_in_powers_of_ten": 1.6, "in_ωB97M-V": {"set_by": "the saddle", "ΔH_kJ_per_mol": 279, "log10_of_the_prefactor_of_exp(−ΔH/RT)_per_s": 13.4}}, "300 °C": {"log10_of_the_rate_per_s": {"ωB97M-V": -11.9, "PBE0-D3(BJ)": -11.3, "r²SCAN-D4": -10.6, "ωB97M(2)": -12.0}, "spread_across_methods_in_powers_of_ten": 1.4, "in_ωB97M-V": {"set_by": "the saddle", "ΔH_kJ_per_mol": 279, "log10_of_the_prefactor_of_exp(−ΔH/RT)_per_s": 13.5}}, "400 °C": {"log10_of_the_rate_per_s": {"ωB97M-V": -8.1, "PBE0-D3(BJ)": -7.5, "r²SCAN-D4": -7.0, "ωB97M(2)": -8.1}, "spread_across_methods_in_powers_of_ten": 1.2, "in_ωB97M-V": {"set_by": "the saddle", "ΔH_kJ_per_mol": 279, "log10_of_the_prefactor_of_exp(−ΔH/RT)_per_s": 13.6}}}, "species": [{"species": "Mo(NEtMe)4", "name": "tetrakis(ethylmethylamido)molybdenum", "formula": "C12H32MoN4", "spin": "singlet", "spins_tried": ["singlet", "triplet"], "starts_relaxed": {"by the learned potential": 118, "by DFT, until clearly higher": 4}, "in_PBE0-D3(BJ)": {"bonds_to_the_centre": [{"ligand": "NEtMe", "count": 4, "distances_Å": {"Mo–N": 1.934}, "bond_order": 0.99, "relaxed_force_constant_N_per_m": 341, "ligand's_intrinsic_charge_e": -0.28}], "angles_degrees": {"N–Mo–N": [107, 110, 111]}, "centre's_charge_e": {"intrinsic": 1.11, "Bader": 1.9}, "dipole_moment_D": 0.0, "highest_filled_level_eV": -3.94, "orbital_gap_eV": 3.57, "zero_point_energy_kJ_per_mol": 1156.5, "entropy_at_298_K_J_per_mol_K": 692, "strongest_harmonic_infrared_bands_[cm⁻¹,km/mol]": [[609, 163], [1012, 252], [2967, 149], [2976, 582], [3125, 239]], "atoms_Å": "Mo 0.000 0.000 0.000; C 2.932 -0.782 2.725; C 1.923 -1.412 1.776; N 1.732 -0.664 0.548; C 2.832 -0.800 -0.380; H 2.621 0.228 2.998; H 3.923 -0.720 2.273; H 3.022 -1.372 3.639; H 0.956 -1.484 2.284; H 2.234 -2.442 1.546; H 3.057 -1.855 -0.597; H 2.588 -0.305 -1.321; H 3.753 -0.341 0.001; C -0.522 0.925 3.936; C -0.361 1.504 2.538; N -0.990 0.708 1.503; C -2.431 0.823 1.488; H -0.013 1.551 4.673; H -0.095 -0.078 3.985; H -1.572 0.861 4.225; H -0.761 2.530 2.521; H 0.706 1.581 2.307; H -2.839 0.288 0.628; H -2.890 0.391 2.386; H -2.757 1.871 1.424; C -1.981 -1.929 -3.006; C -0.729 -1.932 -2.142; N -0.959 -1.486 -0.782; C -1.650 -2.464 0.029; H -2.413 -0.927 -3.049; H -1.748 -2.245 -4.025; H -2.740 -2.608 -2.614; H 0.015 -1.269 -2.594; H -0.290 -2.942 -2.141; H -1.143 -3.440 0.015; H -1.698 -2.123 1.065; H -2.682 -2.626 -0.307; C -0.429 1.786 -3.648; C -0.838 1.839 -2.184; N 0.215 1.442 -1.271; C 1.252 2.440 -1.128; H -0.111 0.777 -3.920; H -1.264 2.067 -4.293; H 0.396 2.468 -3.860; H -1.691 1.170 -2.030; H -1.188 2.854 -1.941; H 1.828 2.574 -2.052; H 1.956 2.138 -0.350; H 0.840 3.422 -0.853"}}, {"species": "Mo(NHMe)(NEtMe)3", "name": "tris(ethylmethylamido)(methylamido)molybdenum", "formula": "C10H28MoN4", "spin": "singlet", "spins_tried": ["singlet", "triplet"], "starts_relaxed": {"by the learned potential": 110, "by DFT, until clearly higher": 4}, "in_PBE0-D3(BJ)": {"bonds_to_the_centre": [{"ligand": "NHMe", "count": 1, "distances_Å": {"Mo–N": 1.933}, "bond_order": 1.02, "relaxed_force_constant_N_per_m": 333, "ligand's_intrinsic_charge_e": -0.3}, {"ligand": "NEtMe", "count": 3, "distances_Å": {"Mo–N": 1.935}, "bond_order": 0.99, "relaxed_force_constant_N_per_m": 337, "ligand's_intrinsic_charge_e": -0.28}], "angles_degrees": {"N–Mo–N": [108, 109, 110, 111]}, "centre's_charge_e": {"intrinsic": 1.12, "Bader": 1.91}, "dipole_moment_D": 0.2, "highest_filled_level_eV": -3.95, "orbital_gap_eV": 3.65, "zero_point_energy_kJ_per_mol": 1009.0, "entropy_at_298_K_J_per_mol_K": 655, "strongest_harmonic_infrared_bands_[cm⁻¹,km/mol]": [[595, 123], [615, 108], [1012, 192], [2981, 512], [3045, 146]], "atoms_Å": "Mo 0.000 0.000 0.000; C 0.187 -2.671 1.414; N -0.141 -1.261 1.458; H -0.563 -3.278 1.935; H 1.165 -2.897 1.856; H 0.210 -3.006 0.374; H -0.167 -0.926 2.416; C -3.201 -0.885 -1.958; C -1.897 -1.606 -1.641; N -0.719 -0.757 -1.629; C -0.365 -0.251 -2.938; H -3.194 -0.450 -2.958; H -4.043 -1.578 -1.905; H -3.375 -0.079 -1.241; H -1.746 -2.418 -2.369; H -1.978 -2.078 -0.659; H 0.544 0.349 -2.872; H -0.173 -1.078 -3.637; H -1.146 0.378 -3.384; C -2.284 2.223 2.492; C -2.289 1.491 1.158; N -1.024 1.571 0.452; C -0.798 2.860 -0.166; H -1.508 1.816 3.144; H -2.092 3.289 2.365; H -3.248 2.117 2.995; H -2.515 0.435 1.335; H -3.100 1.887 0.527; H -0.704 3.662 0.575; H 0.128 2.838 -0.743; H -1.618 3.135 -0.845; C 3.320 0.787 1.751; C 2.558 1.409 0.588; N 1.861 0.456 -0.256; C 2.755 -0.372 -1.038; H 4.121 0.131 1.408; H 3.771 1.563 2.373; H 2.644 0.197 2.374; H 1.818 2.112 0.981; H 3.252 1.997 -0.030; H 2.177 -1.053 -1.666; H 3.429 -0.980 -0.422; H 3.381 0.245 -1.697"}}, {"species": "C2H4", "name": "ethylene", "formula": "C2H4", "smiles": "C=C", "spin": "singlet"}], "run_times": ["search over shapes, conformers and spins, with the learned potential OrbMol-v2, 3 runs (6 to 49 atoms): 14 to 2,900 s each on 4 vCPUs (AMD EPYC).", "PBE0-D3(BJ) relaxations and vibrations, in the DFT code (49 atoms): 1,262 s on 32 vCPUs (AMD EPYC).", "single points in four functionals, with PBE0's charges and bond orders, in the DFT code, 2 runs (49 atoms): 825 to 1,025 s each on 32 vCPUs (AMD EPYC).", "PBE0-D3(BJ) relaxations and vibrations, in the DFT code (43 atoms): 2,733 s on 16 vCPUs (AMD EPYC).", "single points in four functionals, with PBE0's charges and bond orders, in the DFT code (43 atoms): 1,222 s on 16 vCPUs (AMD EPYC).", "PBE0-D3(BJ) relaxations and vibrations, in the DFT code (6 atoms): 10 s on 4 vCPUs (AMD EPYC).", "single points in four functionals, with PBE0's charges and bond orders, in the DFT code (6 atoms): 17 s on 4 vCPUs (AMD EPYC).", "PBE0 single points without and with spin–orbit coupling, in the DFT code, 3 runs (43 to 49 atoms): 103 to 155 s each on 16 vCPUs (AMD EPYC).", "PBE0 single points without and with spin–orbit coupling, in the DFT code (6 atoms): 3 s on 4 vCPUs (AMD EPYC).", "search for the saddle point, with the learned potential OrbMol-v2 (49 atoms): 2,612 s on 4 vCPUs (AMD EPYC).", "PBE0-D3(BJ) saddle search and vibrations, in the DFT code (49 atoms): 668 s on 32 vCPUs (Intel Xeon)."]}